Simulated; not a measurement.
{"formula": "SrAl4", "space_group": "I4/mmm", "property": "Seebeck coefficient against doping and temperature", "of": {"carriers": "electrons"}, "method": {"name": "Boltzmann equation at a constant relaxation time, on HSE06's bands with spin–orbit coupling, as our own script fitted them to its levels and r²SCAN's", "program": "The DFT code and BoltzTraP2 26.3.1", "known_error": "In our tests on five undoped semimetals at 300 K, it had the wrong sign in two, and missed the measured coefficients by 8 to 79 μV/K, while it gave another, Fe₂VAl, a false gap of about 1 eV. In later tests with the DFT code on ScAs and WSi₂, whose bands overlap by over 1 eV, it had the right signs, and missed their small coefficients by up to 7 μV/K. Our only test on a doped crystal whose bands overlap by over 0.1 eV in r²SCAN was Cu₃SbSe₄, which is really a semiconductor, and there it missed measured coefficients by up to 370 μV/K."}, "notes": ["BoltzTraP2 interpolated the bands from 777 k-points that symmetry leaves distinct, and misses further points near the edges by about 27 meV.", "Each mass is that of one parabolic band with as many electrons and the same conductivity or Seebeck coefficient. Those are of the electrons alone, and count the undoped crystal's own among them.", "The values without an axis are for grains of all orientations side by side.", "While one sign of carrier conducts, the coefficient depends on how the relaxation time changes with energy, and not on its length. The second set of values has scattering in proportion to the density of states, which in doped crystals missed measurements by more, nearly always falling short, and sometimes had the wrong sign. Among undoped semimetals it had the measured sign in CoSi, NbP, NbAs, TaAs and ScAs, but on r²SCAN's bands not in Fe₂VAl.", "Doping only moves the Fermi level in the static crystal's bands, which is crude at 10²¹ per cm³. Phonon drag and polarons are left out, and whether the crystal can be so doped or so heated isn't calculated."], "caution": "Some of these results are doubtful; see the notes after them.", "structure": {"cell": {"a": 4.455, "c": 11.208}, "sites": [["Sr", "2a", 0, 0, 0], ["Al", "4d", 0, 0.5, 0.25], ["Al", "4e", 0, 0, 0.3833]], "relaxed_in": "r²SCAN", "starting_structure": "a calculated one from the Materials Project"}, "values": {"seebeck_coefficient_microvolt_per_K": null}, "ground_state": {"method": "r²SCAN", "program": "dft", "energy_above_hull_meV_per_atom": 0, "magnetic_order": "none"}, "notes_on_the_results": {"notes": ["The interpolation misses further points near the edges by about 27 meV, which is more than our check allows. So the figures are only a guide, and aren't counted as this crystal's values.", "The bands are r²SCAN's, corrected by a fit to HSE06's own levels at 100 k-points. Near the edges the fit misses a point that is left out of it by about 19 meV, on average.", "The bands have an overlap of 0.71 eV, against an overlap of 0.62 eV in r²SCAN with spin–orbit coupling. A narrow gap or an overlap can change much with the method, and these results with it.", "Within 0.3 eV of their bottom, the conduction bands have minima at a point near k = (0.09, 0.09, 0.04) (8 valleys), at a point near k = (0.23, 0, 0.13) (8 valleys, 0.14 eV higher) and at the zone-boundary point k = (0.5, 0.5, 0.5) (2 valleys, 0.25 eV higher). Here k is in the reciprocal axes of the conventional cell. Valleys with a barrier of under 15 meV between them count as one.", "If the real crystal has a gap, even HSE06 may leave it too narrow or closed, since the structure was relaxed without one, which can move the bonds that set it.", "The undoped crystal's own electrons and holes change the coefficient by 10 μV/K or more up to 10²¹ per cm³ at 300 K, up to 10²¹ at 600 K and up to 10²¹ at 900 K, and the second set's often at heavier doping and lower temperature too. Those values hang on the overlap, and on giving electrons and holes the same relaxation time.", "The undoped values hang on the overlap, and the coefficient above all on the assumption that electrons and holes have the same relaxation time. At 300, 600 and 900 K the two sets disagree even in its sign, so the bands alone don't settle it.", "The highest power factor is sought among the dopings of 10¹⁷ to 10²¹ per cm³ that give the coefficient the carriers' own sign, and leave the Fermi level within 0.5 eV of the overlap. At 300, 600 and 900 K it is still rising at one of those limits. At 300, 600 and 900 K its coefficient is under 100 μV/K in size, so the carriers' own conduction of heat would leave a poor thermoelectric."]}, "run_times": {"this_property": ["r²SCAN+SOC single point with band energies, 6 runs (5 atoms, 512 k-points): from 6 s (bands at 12 k-points) to 17 s (bands at 265 k-points) on 16 vCPUs (AMD EPYC), summing to 67 s.", "r²SCAN+SOC single point with band energies (5 atoms, 512 k-points, bands at 2 k-points): 11 s on 4 vCPUs (AMD EPYC).", "Gaussian-process model of a hybrid's correction to the bands, 5 runs: 2 to 3 s each on 4 vCPUs (AMD EPYC), summing to 11 s.", "HSE06+SOC single point with band energies, 4 runs (5 atoms, 75 k-points, light settings): from 26 s (bands at 20 k-points) to 36 s (bands at 28 k-points) on 16 vCPUs (AMD EPYC), summing to 2.0 min.", "BoltzTraP2, band interpolation and Boltzmann transport (5 atoms, 7 bands, 777 irreducible k-points): 33 s on 4 vCPUs (AMD EPYC).", "BoltzTraP2, band interpolation and search for valleys (5 atoms, 7 bands, 777 irreducible k-points): 26 s on 4 vCPUs (AMD EPYC).", "Together these used 56 vCPU-minutes."]}}